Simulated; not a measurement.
{"subject": "Segregation of H as an interstitial to the coincidence interface of Si-terminated CoSi2(111) with bcc Ta(110)", "series": ["Guests as interstitials at the coincidence interface of Si-terminated CoSi2(111) with bcc Ta(110), in which the guest changes", "H as an interstitial at the interfaces of CoSi2 (fluorite), in which the other material or the faces that meet changes"], "method": "Plane-wave PAW r²SCAN in our DFT code, at a cutoff of 510 eV, with no spin–orbit coupling, zero-point energy or entropy. The periodic cell has 184 sites and one guest for every 1.22 nm² of the interface, 9.9 Å from its images. Its size is fixed, and its second interface, whose atoms are held, is 12.5 Å away across the CoSi2. The learned potential PET-MAD proposed forms at the interface from 66 starts. r²SCAN relaxed 10 of those forms, mostly the likeliest to be lowest. The perfect crystal, in a cell of 96 sites, was searched likewise. Throughout, the perfect crystal included, the guest is an added atom. It may prefer another sort of site, which isn't compared here. A guest beside a vacancy wasn't tried, and a large one may lie lower there. Nor was it tried on the sites of the Ta or inside that, where it may lie lower. Relaxations ran to 0.015 eV/Å, looser than the program's default, on 4 k-points with a Gaussian smearing of 0.25 eV. Each energy is a single point on 23 k-points, at a smearing of 0.15 eV, with a search for lower electronic states, extrapolated to no smearing. In those the program solves a few k-points and interpolates to the rest, which isn't its default, and the search's trials take a coarser mesh. The other cells' meshes are about as dense. The other methods are such single points on r²SCAN's lowest structures, scaled to their own volume of CoSi2: PBEsol (480 eV, lengths × 0.9993) and RPBE (480 eV, lengths × 1.0144). Neighbours are an element's atoms up to 1.25 times as far as its nearest. A segregation energy is a form's energy less that of the guest's lowest form in the perfect crystal, so a negative one means that the interface binds it. Whether the guest would dissolve or precipitate isn't tested.", "known_errors": "In our tests on 6 cases at interfaces, twice the area moved the lowest segregation energy by 0.04 eV on average (8% of the mean size, and at most 0.11 eV), and the change in the work of separation by 0.07 eV on average (8% of the mean size, and at most 0.18 eV). Harder searches on other potentials found a form over 0.05 eV lower, in the bulk or at the interface, in none of 20 random cases, and on the faces in 4 of 20. None of those tests had a compound wire or SiO2. An added guest in a conducting compound has many forms. ", "lab_check": "Too few measurements could be compared to pass or fail our segregation energies at interfaces. Against the only one, a loosely measured enthalpy at Al's interface with Al₂O₃, r²SCAN bound the guest too weakly, by 57% of the measured size.", "clean_interface": {"method": "r²SCAN", "surface_cells_of_wire_and_partner": [5, 8], "angle_between_their_shortest_lattice_vectors_deg": 24.7, "wire_strain_percent": 0, "partner_principal_strains_percent": [0.5, -1.5], "wire_thickness_A": 12.5, "partner_thickness_A": 9.2, "wire_atoms_in_a_full_layer": 30, "wire_atoms_added_at_the_interface": 0, "wires_outer_layers": [{"atoms": 30, "spacing_from_the_partners_first_layer_A": 2.74}], "pairs_across_the_interface": {"Co-Ta": {"shortest_A": 2.75, "within_3.55_A": {"pairs_per_nm2": 21.3, "mean_A": 3.1}}, "Si-Ta": {"shortest_A": 2.46, "within_3.37_A": {"pairs_per_nm2": 26.2, "mean_A": 2.78}}}, "a_layer_of_the_wire": "It has 3 planes, over which its values are means. The outermost plane is 2.08 Å from the partner's first layer.", "work_of_separation_J_m2": 3.91, "work_of_parting_one_layer_within_the_wire_J_m2": 3.05, "found_by": "learned potentials' searches over translations and the number of the wire's formula units, with the lowest forms relaxed in r²SCAN. The orientation and termination were chosen, and the interface was kept sharp."}, "doubts": ["Some of these results are doubtful; see the notes after them."], "in_the_perfect_crystal": [{"form": "interstitial", "r²SCAN": {"nearest_site_of_the_clean_cell_A": 1.56, "guest_to_neighbours_A": {"Co": [1.45], "Si": [1.99, 1.99, 2.0, 2.0]}, "guest_Voronoi_volume_A3": 8.6, "largest_move_of_the_host_A": 0.11, "guest_Bader_charge_e": -0.3}}], "at_the_interface": [{"form": "interstitial, 1.6 Å from the plane, towards the Ta", "such_places_per_nm2": 1.63, "r²SCAN": {"nearest_site_of_the_clean_cell_A": 1.82, "guest_to_neighbours_A": {"Ta": [1.91, 1.91, 1.92, 1.93]}, "guest_Voronoi_volume_A3": 10.3, "largest_move_of_the_host_A": 0.09, "guest_Bader_charge_e": -0.72, "segregation_energy_eV": -1.28}}, {"form": "interstitial, 1.7 Å from the plane, towards the Ta", "such_places_per_nm2": 1.63, "r²SCAN": {"nearest_site_of_the_clean_cell_A": 1.83, "guest_to_neighbours_A": {"Ta": [1.91, 1.91, 1.91, 1.93]}, "guest_Voronoi_volume_A3": 10.0, "largest_move_of_the_host_A": 0.07, "guest_Bader_charge_e": -0.72, "segregation_energy_eV": -1.28}}, {"form": "interstitial, 1.6 Å from the plane, towards the Ta", "such_places_per_nm2": 1.63, "r²SCAN": {"nearest_site_of_the_clean_cell_A": 1.81, "guest_to_neighbours_A": {"Ta": [1.9, 1.92, 1.93, 1.95]}, "guest_Voronoi_volume_A3": 9.9, "largest_move_of_the_host_A": 0.09, "guest_Bader_charge_e": -0.69, "segregation_energy_eV": -1.27}}, {"form": "interstitial, 1.6 Å from the plane, towards the Ta", "such_places_per_nm2": 1.63, "r²SCAN": {"nearest_site_of_the_clean_cell_A": 1.79, "guest_to_neighbours_A": {"Ta": [1.89, 1.9, 1.91, 1.94]}, "guest_Voronoi_volume_A3": 10.2, "largest_move_of_the_host_A": 0.09, "guest_Bader_charge_e": -0.72, "segregation_energy_eV": -1.27}}, {"form": "interstitial, 1.6 Å from the plane, towards the Ta", "such_places_per_nm2": 1.63, "r²SCAN": {"nearest_site_of_the_clean_cell_A": 1.83, "guest_to_neighbours_A": {"Ta": [1.9, 1.91, 1.91, 1.94]}, "guest_Voronoi_volume_A3": 10.1, "largest_move_of_the_host_A": 0.07, "guest_Bader_charge_e": -0.72, "segregation_energy_eV": -1.26}}, {"form": "interstitial, 1.6 Å from the plane, towards the Ta", "such_places_per_nm2": 1.63, "r²SCAN": {"nearest_site_of_the_clean_cell_A": 1.8, "guest_to_neighbours_A": {"Ta": [1.88, 1.9, 1.91, 1.94]}, "guest_Voronoi_volume_A3": 10.2, "largest_move_of_the_host_A": 0.09, "guest_Bader_charge_e": -0.72, "segregation_energy_eV": -1.26}}], "lowest_form": {"segregation_energy_eV": {"r²SCAN": -1.28, "PBEsol": -1.14, "RPBE": -1.15}, "agreement": "The methods agree on the sign. In r²SCAN, PBEsol and RPBE the interface binds the guest. They span 0.14 eV, or 11% of the largest.", "second_code": "On the same structures and the relaxations' k-points, VASP's r²SCAN differs from our DFT code's by +0.005 eV, or 0.4% of the value."}, "cohesion": {"method": "The cell is parted between its two materials by 13 Å of vacuum, with a dipole correction, and relaxed. The change in the work of separation is the guest's energy on the faces less that in its lowest form at the interface (Rice and Wang's measure), so a positive one strengthens it and a negative one embrittles it. This is ideal brittle parting, with no plasticity, and it matters only as far as the guest gathers there. r²SCAN relaxed 4 of the potential's forms on the faces. The two materials stay joined at the cell's second interface.", "lab_check": "This sort missed its lab check, of the sign of a guest's effect on adhesion. With the guest in the lowest form that counted on either face, r²SCAN (in some cases r²SCAN+rVV10) had the right sign in 12 of 13 cases where it lowers a measured adhesion, and in 6 of 11 where it raises one (3 of 11 before we found values on oxides' faces unsound, and stopped counting them). With the guest kept on the wire's face those were 9 of 13 and 9 of 11. Most of the measurements are loose, and a bare face can be far more reactive than a real one.", "with_the_guest_on_the_face_of_the_wire": {"form": "added, 0.9 Å beyond the outermost plane of the face of CoSi2", "r²SCAN": {"guest_to_neighbours_A": {"Co": [1.6], "Si": [1.72]}, "largest_move_of_the_host_A": 0.12, "guest_Bader_charge_e": -0.45, "change_in_work_function_eV": -0.06, "segregation_energy_eV": -1.45}, "change_in_work_of_separation_eV_per_guest": {"r²SCAN": -0.17, "PBEsol": -0.14, "RPBE": -0.13}, "at_this_coverage": {"r²SCAN": {"J_m2": -0.02, "percent_of_the_clean_work": -0.6}}, "agreement": "The methods agree on the sign. In r²SCAN, PBEsol and RPBE it lowers the work of this parting, which isn't the easiest. They span 0.04 eV, or 24% of the largest."}, "with_the_guest_on_the_face_of_the_other_material": {"form": "added, 1.1 Å beyond the outermost plane of the face of Ta", "r²SCAN": {"guest_to_neighbours_A": {"Ta": [2.01, 2.04, 2.05]}, "largest_move_of_the_host_A": 0.06, "guest_Bader_charge_e": -0.62, "change_in_work_function_eV": -0.03, "segregation_energy_eV": -2.03}, "change_in_work_of_separation_eV_per_guest": {"r²SCAN": -0.75, "PBEsol": -0.65, "RPBE": -0.71}, "at_this_coverage": {"r²SCAN": {"J_m2": -0.1, "percent_of_the_clean_work": -2.5}}, "agreement": "The methods agree on the sign. In r²SCAN, PBEsol and RPBE it lowers the work of separation of the interface. They span 0.10 eV, or 13% of the largest."}, "notes_on_the_results": {"doubts": ["The clean CoSi2 parts more easily within itself, so this isn't where the joint would break, and its own atoms may also gain by staying on the other face."]}}, "structure": {"about": "The lowest form at the interface, relaxed in r²SCAN, in Å, from the guest outwards. The interface is normal to z.", "cell": [[-7.517, 6.51, 0.0], [-11.276, -6.51, 0.0], [-0.964, 0.366, 21.66]], "atoms": "H 0.00 0.00 0.00; Ta 1.02 1.45 -0.70; Ta 0.77 -1.64 -0.61; Ta -1.81 -0.37 -0.54; Ta -0.41 0.53 1.81; Ta 2.18 -0.73 1.78; Ta -0.66 -2.37 1.79; Si 1.54 -0.12 -2.64; Ta -1.66 2.52 -0.66; Co -0.46 0.98 -3.11; Ta 3.54 0.09 -0.60; Ta 2.39 2.13 1.74; Ta -0.18 3.36 1.72; Si -2.59 0.09 -2.81; Ta -2.10 -3.15 -0.60; Ta -3.25 -1.13 1.74; Ta -3.00 1.73 1.75; Si -0.45 -3.21 -2.62; Co 1.54 -2.29 -3.13; Si -0.25 3.24 -2.62; Si -0.38 -1.15 -4.05; Ta 3.34 -2.70 -0.50; Ta 1.00 1.33 4.07; Ta 0.74 -1.54 4.08; Ta 1.92 -3.58 1.77; Ta -4.30 0.96 -0.69; Ta -1.83 -0.30 4.08; Co -2.31 -2.15 -3.22; Ta 1.33 4.25 -0.69; Ta 0.58 -4.47 -0.63; Co 3.31 1.12 -3.20; Ta 3.86 2.89 -0.52; Si 1.43 2.01 -4.20; Ta -1.58 2.54 4.08; Ta -4.68 -1.87 -0.66; Si -2.24 2.10 -4.16; Si 3.02 3.36 -2.78; Ta 4.98 0.91 1.77; Si 3.37 -1.17 -4.03; Ta 3.59 0.10 4.09; Ta 4.77 -1.93 1.79; Ta -0.87 -5.19 1.78; Ta -2.06 -3.15 4.09; Ta -3.48 -3.98 1.77; Si -0.33 0.94 -5.59; Si -4.14 2.87 -2.77; Si 5.18 0.07 -2.61; Co -4.32 0.98 -3.80; Co 1.31 4.26 -3.81; Ta 2.64 4.99 1.74; Si -4.09 -3.38 -2.64; Ta 1.20 4.17 4.06; Ta 3.34 -2.76 4.10; Ta 0.52 -4.39 4.12; Ta -5.82 0.10 1.72; Si -4.21 -1.26 -4.19; Ta -4.43 0.91 4.06; Si 1.29 -4.39 -4.01; Si 1.56 -2.31 -5.53; Co -0.47 -5.51 -3.03; Ta 3.81 2.95 4.06; Ta 6.20 -1.18 -0.63; Co 5.16 -2.24 -3.02; Ta -2.33 -5.93 -0.50; Si -2.26 -4.43 -4.04; Si -2.22 -2.29 -5.58; Co -0.30 -1.23 -6.32; Si -5.90 -0.02 -2.62; Ta -4.64 -1.93 4.06; Ta -0.41 0.54 6.43; Si 3.42 0.97 -5.58; Ta 6.38 1.70 -0.60; Ta 2.12 -0.66 6.35; Ta -6.05 -2.73 1.75; Si 1.49 6.15 -2.77; Ta -0.63 -2.42 6.48; Co 1.56 1.97 -6.48; Si 5.25 2.10 -4.05; Co -2.12 2.06 -6.43; Si -3.95 0.89 -5.93; Ta -2.99 1.66 6.33; Ta 2.43 2.13 6.43; Co -6.10 -2.30 -3.08; Ta -3.21 -1.12 6.43; Co 3.44 -1.22 -6.30; Ta -0.25 3.42 6.46; Si 1.57 -0.18 -7.18; Ta -7.30 -0.76 -0.66; Si 1.68 4.14 -5.94; Ta 6.15 -1.12 4.12; Si -2.14 -0.18 -7.22; Ta -2.30 -6.01 4.10; Ta 2.00 -3.53 6.49; Ta 7.55 -0.31 1.76; Co -4.08 -1.28 -6.48; Ta 6.38 1.71 4.08; Si -0.30 -3.40 -7.07; Si -0.35 -5.57 -5.54; Co 1.59 -4.54 -6.23; Co 7.17 0.97 -3.14; Si -0.29 3.10 -7.26; Si 5.28 -2.31 -5.54; Co -2.20 -4.48 -6.31; Si 6.92 -1.13 -4.00; Ta 5.01 0.84 6.48; Ta 4.64 -1.99 6.52; Ta -3.52 -3.91 6.35; Ta -7.22 -0.71 4.07; Ta -1.00 -5.24 6.52; Ta 2.65 4.91 6.33; Si -5.97 -2.32 -5.59; Co 5.34 2.03 -6.32; Si 3.50 3.07 -7.22; Si 3.44 -3.38 -7.12; Si -1.22 -0.91 8.47; Si -0.28 -1.21 -8.65; Ta -5.88 0.16 6.46; Si 0.78 2.17 8.44; Si 5.34 -0.14 -7.06; Si -4.07 -3.44 -7.18; Si -7.87 -1.16 -4.16; Si 7.20 0.95 -5.53; Si 1.58 2.00 -8.77; Co -1.21 1.26 8.96; Co 0.79 -1.99 8.92; Si 2.92 -1.12 8.63; Si -2.15 1.99 -8.71; Ta -6.05 -2.72 6.43; Si 3.43 -1.21 -8.61; Si -5.93 -0.16 -7.26; Si 0.59 -4.26 8.45; Si -3.05 2.60 8.60; Co 2.64 1.12 9.05; Co 7.23 -1.29 -6.22; Co 1.59 -0.17 -9.51; Si -4.05 -1.25 -8.76; Co -2.15 -0.17 -9.52; Co -3.00 -2.14 9.05; Si -4.86 -1.08 8.44; Si 1.58 -4.49 -8.57; Si 4.41 2.35 8.47; Si 0.70 0.13 9.89; Co -0.27 -3.37 -9.35; Si -2.21 -4.47 -8.61; Co 0.80 4.48 8.86; Ta 7.63 -0.27 6.49; Si -2.71 -4.38 8.63; Co -0.30 3.15 -9.61; Co -7.76 -1.20 -6.43; Co -4.84 1.22 8.86; Si -3.05 0.15 9.87; Si -0.27 0.91 -10.30; Si 5.36 2.04 -8.65; Si -0.96 3.36 9.83; Si -1.11 -3.03 10.02; Si 6.22 -1.01 8.45; Co 3.41 -3.45 -9.40; Co 3.49 3.09 -9.53; Si 1.62 -2.33 -10.24; Si -2.13 -2.36 -10.25; Si 3.49 5.24 -8.71; Si 2.59 3.40 9.87; Si 2.56 -3.12 9.99; Co 5.37 -0.11 -9.35; Si 3.51 0.89 -10.25; Co 4.65 -2.02 9.63; Co -4.05 -3.42 -9.51; Si 4.53 0.23 10.02; Co -0.99 -5.27 9.63; Co 6.43 1.27 8.92; Si -3.99 0.92 -10.29; Si 1.64 4.17 -10.29; Si 7.22 -1.24 -8.57; Co -5.94 -0.11 -9.61; Si -0.40 -5.54 -9.90; Si 5.24 -2.28 -9.90; Co -6.85 -1.99 8.96; Si -4.94 -3.13 9.89; Si 9.08 -0.13 -7.12; Si -6.60 0.10 9.83; Si -5.91 -2.34 -10.30; Si -8.69 -0.65 8.60; Si 7.26 0.92 -10.24; Si 8.20 0.13 9.99; Co 9.05 -0.20 -9.40"}, "notes_on_the_results": {"doubts": ["In its lowest form at the interface the guest has slipped into or just under the first layer of the Ta, and deeper places there may be lower still."]}, "run_times": ["relaxations with the learned potential PET-MAD, which propose the guest's sites, 4 runs (96 to 184 atoms): 178 to 547 s each on 16 vCPUs (AMD EPYC).", "r²SCAN relaxation in our DFT code, 2 runs (96 to 97 atoms): 70 to 94 s each on 8 vCPUs (AMD EPYC).", "r²SCAN single point, with a search for lower electronic states, in our DFT code, 2 runs (96 to 97 atoms): 477 to 479 s each on 8 vCPUs (AMD EPYC).", "PBEsol stresses of the perfect crystal, for its lattice, in our DFT code (3 atoms): 6 s on 16 vCPUs (AMD EPYC).", "PBEsol single point, with a search for lower electronic states, in our DFT code, 2 runs (96 to 97 atoms): 230 to 275 s each on 8 vCPUs (AMD EPYC).", "RPBE stresses of the perfect crystal, for its lattice, in our DFT code (3 atoms): 6 s on 16 vCPUs (AMD EPYC).", "RPBE single point, with a search for lower electronic states, in our DFT code, 2 runs (96 to 97 atoms): 225 to 246 s each on 8 vCPUs (AMD EPYC).", "r²SCAN relaxation in our DFT code, 12 runs (184 to 185 atoms): 357 to 1,274 s each on 16 vCPUs (AMD EPYC, Intel Xeon).", "r²SCAN single point, with a search for lower electronic states, in our DFT code, 7 runs (184 to 185 atoms): 1,788 to 9,961 s each on 16 vCPUs (AMD EPYC, Intel Xeon).", "PBEsol single point, with a search for lower electronic states, in our DFT code, 4 runs (184 to 185 atoms): 43 to 55 s each on one H100.", "PBEsol single point, with a search for lower electronic states, in our DFT code (184 atoms): 1,903 s on 16 vCPUs (Intel Xeon).", "RPBE single point, with a search for lower electronic states, in our DFT code, 4 runs (184 to 185 atoms): 42 to 82 s each on one H100.", "RPBE single point, with a search for lower electronic states, in our DFT code (184 atoms): 1,143 s on 16 vCPUs (AMD EPYC).", "r²SCAN relaxation in our DFT code (184 atoms): 28 s on one H200.", "r²SCAN relaxation in our DFT code, 5 runs (184 to 185 atoms): 19 to 28 s each on one H100.", "r²SCAN single point, with a search for lower electronic states, in our DFT code (184 atoms): 106 s on one H200.", "r²SCAN single point, with a search for lower electronic states, in our DFT code, 2 runs (185 atoms): 118 to 135 s each on one H100."]}